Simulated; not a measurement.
{"formula": "Eu4Os6O19", "space_group": "I23", "property": "Mössbauer parameters", "of": {"nucleus": "151Eu"}, "method": {"name": "r²SCAN", "program": "dft", "known_error": "In our tests its isomer shifts missed 26 measured ones by 1.3 mm/s on average, of a range of 14."}, "notes": ["The parameters are for atoms at rest. Velocities are for the γ ray of 21.54 keV. The coupling is eQVzz, for the ground level's tabulated quadrupole moment Q of +903 mb (Stone, IAEA, INDC(NDS)-0833, 2021).", "The isomer shift is against EuF₃, from the density at the nucleus by a straight line that is fitted to the measured shifts of 26 sites. It spreads the shifts of Eu(II) about half as widely again as they are measured. For Eu(III) it has held only in oxides and a fluoride. Beside Cl and Br, r²SCAN left that ion partly divalent, and its shift 4 mm/s too low. We haven't compared this nucleus's calculated couplings with measured ones.", "Spin–orbit coupling is left out, which can move the gradients at and beside Eu and Os. In our tests it moved some heavy elements' by next to nothing, and Bi's in Bi₂Se₃ by over half.", "The gradients are those of the magnetic state, whose order, uneven filling of the orbitals or slight distortion can give a site a gradient or an asymmetry that the structure's symmetry forbids.", "In a metal, Eu that is really trivalent or of intermediate valence can come out too nearly divalent, with a shift that is several mm/s too low.", "The remaining notes are on the crystal's structure and ground state.", "r²SCAN can make the volume of a compound of divalent Eu 5% too small. It also binds trivalent Eu too weakly, by about 0.6 eV for each Eu atom beyond its usual error, in our test against measurement.", "The magnetic orders were compared without spin–orbit coupling, which is strong on Os, and can change which is lowest.", "r²SCAN can give a metal moments that are too large, or that the real one lacks, and can choose the wrong order."], "caution": "The crystal's structure or ground state is in some doubt; see the notes after the results.", "structure": {"cell": {"a": 9.049}, "sites": [["Eu", "8c", 0.1516, 0.1516, 0.1516], ["Os", "12e", 0.3635, 0.5, 0], ["O", "2a", 0, 0, 0], ["O", "12d", 0.3256, 0, 0], ["O", "24f", -0.0044, 0.3465, 0.2848]], "relaxed_in": "r²SCAN", "starting_structure": "a guess, made by putting other elements into another crystal's structure, and relaxing or resizing it with learned potentials"}, "values": {"sites": {"Eu": {"isomer_shift_mm_per_s": -6.1, "quadrupole_coupling_mm_per_s": null}}}, "ground_state": {"method": "r²SCAN", "program": "dft", "energy_above_hull_meV_per_atom": 0, "magnetic_order": "antiferromagnetic"}, "notes_on_the_results": {"notes": ["At Eu the calculation gives a quadrupole coupling eQVzz of +2.12 mm/s, from Vzz = +1.68 along ⟨111⟩ (towards a neighbouring O) and η = 0, with Vzz in 10²¹ V/m².", "No quadrupole coupling is given as a value, since the f shell isn't half full, and this calculation can't be relied on for which of its orbitals are filled.", "No hyperfine field is given, since in our tests at Eu and Gd its contact part was 3 to 8 times the whole measured field.", "The remaining notes are on the crystal's structure and ground state.", "Its Eu has a moment of about 6 μB, which marks it as trivalent, or nearly so. The real trivalent ion has no moment in its ground state, since its orbital moment, which is left out here, cancels its spin. r²SCAN also puts its one empty majority-spin 4f level at or just above the Fermi level, which closes any real gap or makes it far too narrow.", "r²SCAN puts europium's filled 4f states too high, which often closes a gap. In that functional the crystal's electrons nearly fill whole bands, so the real one may well be a semiconductor."]}, "run_times": {"this_property": ["r²SCAN single point with electric field gradients, 2 runs (58 atoms, spin-polarised): 3.5 min (128 k-points) and 4.1 min (5×5×5 k-mesh) on 16 vCPUs (Intel Xeon)."]}}